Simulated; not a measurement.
{"formula": "PrBO3", "space_group": "Pnma", "property": "point defect", "of": {"defect": "interstitial H"}, "method": {"name": "r²SCAN supercell at one k-point, searched from several starting structures in PBEsol, corrected for its size, and set against HSE06's band edges", "program": "VASP 6.6.1, with our DFT code for the band edges and the permittivity, and pydefect 0.10.1 for the correction", "known_error": "Hydrogen's levels were 0.07 eV from measured ones on average in eight semiconductors, though in wide gaps it came out deep where a shallow state is also seen; formation energies were 0.5 eV off for Schottky and Frenkel pairs, nearly all in halides, and a like calculation of neutral oxygen vacancies was 0.8 eV off."}, "notes": ["Charges from +1 to −1 were calculated, in a supercell of 80 atoms whose images lie 10.1 Å apart. There, at one mean-value k-point, away from Γ, VASP relaxed twelve defect structures with PBEsol, and then, with r²SCAN, the best at each charge that the defect held. A relaxation stops, often at its first step in the second functional, once it is predicted to gain under 4 meV more in the first or 8 meV in the second, and that gain is counted. One that runs out of steps may have up to 50 meV left. The size correction (after Kumagai and Oba) uses a static permittivity of 11.2 to 14.6 by axis.", "Aligned by the mean electrostatic potential, HSE06's valence-band top lies 0.80 eV below r²SCAN's, and its conduction-band bottom 0.31 eV above r²SCAN's, whose gap is 5.24 eV with the supercell's settings. The 4f electrons of Pr are held in the core, so any band edge, level or trapping that they would bring is left out. Unless it is said below, a deep level stays put while those edges move, so its depth changes by that edge's shift.", "The competing phases have Pr only as trivalent, so a real phase with another valence could raise the defect's least cost.", "Only its likeliest places were calculated, so a lower one may have been missed. Only the nearest neighbours are listed, so longer bonds may be left out. HSE06 often makes so wide a gap too narrow, by a few tenths of an eV or, in the widest, by over 2 eV, so levels may lie further from one edge or both than is given, and one just inside the true gap may be missed. The edges' error also passes into the formation energies of charged states, and of those with a shallow or localised carrier.", "The remaining notes are on the crystal's structure and ground state.", "Pr is calculated as trivalent, with its 4f electrons held in the core, so their moment and levels are left out. Its PAW file is pslibrary's, regenerated with an added f projector that was set by agreement with VASP.", "Pr's filled 4f level can really lie above the anions' bands, and narrow the gap greatly.", "The gap in r²SCAN is usually too narrow, unless a real 4f level lies inside it."], "caution": "The crystal's structure or ground state is in some doubt; see the notes after the results.", "values": {"host_band_gap_eV": 6.34, "stable_charges": [1, -1], "transition_levels": [{"charges": "+1/-1", "above_valence_band_eV": 3.92, "below_conduction_band_eV": 2.42}], "formation_energy_with_fermi_level_at_valence_band_top_eV": {"+1": -1.77, "-1": 6.07}, "formation_energy_with_fermi_level_in_mid_gap_eV": 1.4, "growth_for_these_energies": {"favours_the_defect": "most", "chemical_potentials_from_elements_at_0_K_eV": {"H": -0.71}, "in_equilibrium_with": ["H₂ gas at 1000 K and 1 bar"]}}, "structure": {"cell": {"a": 5.799, "b": 5.074, "c": 8.178}, "sites": [["Pr", "4c", 0.2428, 0.25, 0.0846], ["B", "4c", 0.0837, 0.25, 0.7384], ["O", "4c", 0.0992, 0.25, 0.5717], ["O", "8d", 0.0878, 0.0167, 0.8234]], "relaxed_in": "r²SCAN", "starting_structure": "a calculated one from the Materials Project"}, "ground_state": {"method": "r²SCAN", "program": "our DFT code", "energy_above_hull_meV_per_atom": 0, "magnetic_order_without_4f_moments": "none"}, "notes_on_the_results": {"notes": ["The level (+1/−1) takes more than one electron at once (negative U), and there the charge 0 lies 1.50 eV higher.", "At a charge of +1, it has 1 O at 1.00 Å. At a charge of −1, it has 1 B at 1.24 Å.", "With the Fermi level at the valence-band top, the formation energy is 3.65 eV at a charge of 0. By these runs that charge is never stable.", "H₂ is taken as no richer than at 1000 K and 1 bar, and all else is at 0 K. Steam and hydrogen's other gaseous compounds are counted only as solids at 0 K, so in a crystal that hydrogen reduces easily the true formation energy is higher. With the Fermi level less than 1.77 eV above the valence-band top, or less than 0.27 eV below the conduction-band bottom, its energy is below zero, so it would form until it had pushed the Fermi level back.", "The remaining notes are on the crystal's structure and ground state.", "Only estimates put some other structures of this formula higher, so one may still be lower. They rest on stored DFT results in VASP's r²SCAN, shifted by a fit to the scale of our DFT code's r²SCAN. Only the shift depends on structures that a learned potential relaxed."]}, "run_times": {"this_property": ["Our DFT code, r²SCAN single point (20 atoms, 36 k-points): 9 s on 4 vCPUs (AMD EPYC).", "Our DFT code, HSE06 single point with band energies (20 atoms, 24 k-points, bands at 1 k-point): 40 s on 16 vCPUs (AMD EPYC).", "Our DFT code, r²SCAN single point with band energies (20 atoms, 90 k-points, bands at 4 k-points): 12 s on 4 vCPUs (AMD EPYC).", "Our DFT code, r²SCAN DFPT Γ-point phonons, permittivity and Born charges with their ground state (20 atoms, 36 k-points, 144-point k-mesh for the field's response in a reduced basis): 3.3 min on 16 vCPUs (AMD EPYC).", "pydefect, finite-size charge corrections, 13 runs: 2 to 3 s each on 4 vCPUs, summing to 27 s.", "Its runs, timed or not, include those on the perfect crystal, and any on an element, but not those behind its hull of competing phases."]}}